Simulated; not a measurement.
{"formula": "Hg5TeS4", "space_group": "P3m1", "property": "band gap", "method": {"name": "HSE06, without phonons or spin–orbit coupling, but for the values that name the coupling", "program": "dft", "known_error": "In our tests HSE06 closed several narrow gaps, of up to 0.3 eV, and an optical one of 0.75 eV. A zero can also be false where the real crystal has a lower symmetry."}, "notes": ["The calculation keeps the crystal's symmetry, so it could miss a gap that needs orbitals or charges to order, or atoms to pair."], "caution": "The crystal's structure or ground state is in some doubt; see the notes after the results.", "structure": {"cell": {"a": 4.249, "c": 34.92}, "sites": [["Hg", "1a", 0, 0, 0], ["Hg", "1a", 0, 0, 0.1915], ["Hg", "1a", 0, 0, 0.3826], ["Hg", "1a", 0, 0, 0.5746], ["Hg", "1a", 0, 0, 0.7882], ["Hg", "1b", "1/3", "2/3", 0.0958], ["Hg", "1b", "1/3", "2/3", 0.2871], ["Hg", "1b", "1/3", "2/3", 0.4782], ["Hg", "1b", "1/3", "2/3", 0.6926], ["Hg", "1b", "1/3", "2/3", 0.9052], ["Te", "1a", 0, 0, 0.6558], ["Te", "1a", 0, 0, 0.8685], ["S", "1a", 0, 0, 0.0732], ["S", "1a", 0, 0, 0.2651], ["S", "1a", 0, 0, 0.4566], ["S", "1b", "1/3", "2/3", 0.1692], ["S", "1b", "1/3", "2/3", 0.3609], ["S", "1b", "1/3", "2/3", 0.5523], ["S", "1b", "1/3", "2/3", 0.7646], ["S", "1b", "1/3", "2/3", 0.9771]], "relaxed_in": "r²SCAN+rVV10", "starting_structure": "a calculated one from the Alexandria database"}, "values": {"band_gap_eV": 0.0, "band_gap_with_spin_orbit_eV": 0.0}, "ground_state": {"method": "r²SCAN+rVV10", "program": "dft", "energy_above_hull_meV_per_atom": 63, "band_gap_eV": 0.0, "band_gap_with_spin_orbit_eV": 0.0, "magnetic_order": "none"}, "notes_on_the_results": {"notes": ["The valence and conduction bands overlap, by at least 0.07 eV.", "When HSE06 is made self-consistent with spin–orbit coupling, any gap is still under 0.05 eV.", "The remaining notes are on the crystal's structure and ground state.", "The ground state's bands, in r²SCAN+rVV10, touch or overlap only slightly, and that functional can close a real gap."]}, "run_times": {"this_property": ["HSE06 single point with band energies (20 atoms, 49 k-points, bands at 4 k-points): 2.4 min on 32 vCPUs (AMD EPYC).", "HSE06+SOC single point with band energies (20 atoms, 49 k-points, bands at 1 k-point): 2.1 h on 8 vCPUs (AMD EPYC).", "Together these used 18 vCPU-hours."]}}